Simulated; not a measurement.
{"formula": "Rb2Mg5As4", "space_group": "Cmcm", "property": "refractive index and optical absorption", "method": {"name": "r²SCAN+rVV10 by independent particles, moved to HSE06's gap, without excitons, local fields, phonons or spin–orbit coupling", "program": "dft", "known_error": "In our tests on 54 crystals with direct gaps over 1.2 eV, it missed the refractive index measured below the gap by 3% on average, while Abbe numbers were about a quarter too high, and absorption near the edge was often only half the measured."}, "notes": ["The onsets share the error of HSE06's gap. In our tests on 150 semiconductors to which it gave 1 to 4 eV, HSE06 missed the measured gap by 0.3 eV on average, and was up to about 1 eV too narrow in ionic ones.", "The remaining notes are on the crystal's structure and ground state.", "The gap in r²SCAN+rVV10 is typically 20 to 30% too narrow, by our tests."], "caution": "Some of these results are doubtful; see the notes after them.", "values": {"refractive_index_at_long_wavelengths": 2.7, "electronic_permittivity": 7.26, "refractive_index_at_589_nm": 3.1, "refractive_index_at_589_nm_by_polarisation": {"along a": 3.07, "along b": 3.13, "along c": 3.1}, "birefringence_at_long_wavelengths": 0.037, "birefringence_at_589_nm": 0.056, "abbe_number": null, "onset_of_direct_absorption_at_1_per_μm_eV": 2.17, "onset_above_band_gap_eV": 0.06, "onset_of_direct_absorption_at_10_per_μm_eV": 3.11, "direct_absorption_at_589_nm_per_μm": 0, "efficiency_of_an_ideal_solar_cell_0.5_μm_thick_by_direct_absorption_percent": 18.2}, "structure": {"cell": {"a": 12.218, "b": 7.332, "c": 12.309}, "sites": [["Rb", "8e", 0.2123, 0, 0], ["Mg", "4c", 0, 0.0061, 0.25], ["Mg", "8f", 0, 0.3588, 0.6093], ["Mg", "8g", 0.1441, 0.3741, 0.25], ["As", "8f", 0, 0.2726, 0.0964], ["As", "8g", 0.1567, 0.7452, 0.25]], "relaxed_in": "r²SCAN+rVV10", "starting_structure": "a guess, made by putting other elements into another crystal's structure, and relaxing or resizing it with learned potentials"}, "ground_state": {"method": "r²SCAN+rVV10", "program": "dft", "energy_above_hull_meV_per_atom": 0, "magnetic_order": "none"}, "notes_on_the_results": {"notes": ["Every transition is moved up by 0.14 eV, which makes the least direct gap 2.12 eV, as in HSE06. That is also its band gap, to within 0.02 eV.", "The transition across r²SCAN+rVV10's least direct gap, at Γ, is allowed: its Kane energy 2|p|²/m is 11.60 eV, as a mean over polarisations (11 along a, 13 along b and 11 along c). That is summed over the 3 transitions within about 0.03 eV of the lowest.", "The polarisations' onsets lie close together: their spread, from where one reaches 1 per μm to where all do, is 0.02 eV.", "Up to 9 eV, the mean ε₂, smoothed by 0.1 eV, has a peak of 17 at 4.0 eV.", "The mean index rises by 0.3063 from 656 to 486 nm, for an Abbe number of 6.9, which doesn't count, since the crystal absorbs at or near those wavelengths.", "Sunlight (AM1.5G) offers 12.4 mA/cm² above the band gap of 2.11 eV, of which a film 500 nm thick on a mirror, with no reflection at its front, absorbs 10.9. With only the radiative loss of a perfect absorber with that gap, a film's efficiency would be 18.2%.", "Spin–orbit coupling, which is left out, narrows the band gap by 0.06 eV, and may move the onsets by as much. The absorption at 589 nm could then be much stronger."]}, "run_times": {"this_property": ["HSE06 single point with band energies (22 atoms, 24 k-points, bands at 3 k-points): 50 s on 32 vCPUs (Intel Xeon).", "r²SCAN+rVV10 single point with independent-particle optics (22 atoms, 32 k-points, 228 bands, k·p interpolation between the k-points): 4.8 min on 4 vCPUs (Intel Xeon).", "r²SCAN+rVV10 single point with independent-particle optics (22 atoms, 32 k-points, 1 k-point for the optics, 39 empty bands): 95 s on 4 vCPUs (Intel Xeon).", "Together these used 52 vCPU-minutes."]}}